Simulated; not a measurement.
{"formula": "ZrSnSe4", "space_group": "P2/m", "property": "relaxed structure and formation energy", "method": {"name": "r²SCAN+rVV10", "program": "dft", "known_error": "On layered crystals in our tests, it missed measured formation enthalpies by 0.08 eV per atom and volumes by 1.9% on average. Its competing phases and elements may have used any of our builds. Put on one zero, their energies agreed within 0.13 meV per atom in nine of ten, but about one magnetic run in fifty ended in another state."}, "notes": ["A learned potential took the relaxation's first steps, and DFT finished it. No distortion of lower symmetry was looked for, except any that an order of spins or orbitals brings, so the crystal may be unstable against one.", "The values with spin–orbit coupling rest on a further run, with no atom moved. All the others leave it out.", "The hull is built from a list of measured and predicted phases of these elements, in the same method. Most of those were relaxed by a learned potential and then loosely by DFT, which in a few left the potential's cell as it was.", "In our tests the cohesive energies of 22 transition metals missed by 0.4 eV per atom on average, and a compound carries its elements' errors in proportion.", "The states at the Fermi level are averaged over about 0.1 eV.", "A label such as Se1 counts that element's sites, in the structure's order.", "The formation energy is relative to ω-Zr (lower in r²SCAN+rVV10 than its usual form), grey Sn and trigonal Se.", "Our list of phases has no other structure of this formula, so none was compared."], "values": {"formation_energy_eV_per_atom": -0.945, "energy_above_hull_meV_per_atom": 62, "cohesive_energy_eV_per_atom": 4.32, "band_gap_eV": 0.0, "states_at_fermi_level_per_eV_per_atom": 0.13, "unenhanced_sommerfeld_coefficient_mJ_per_K2_per_mol_of_atoms": 0.31, "density_g_per_cm3": 5.57, "volume_Å3_per_atom": 26.13, "magnetic_order": "none", "formation_energy_with_spin_orbit_eV_per_atom": -0.943, "band_gap_with_spin_orbit_eV": 0.0, "states_at_fermi_level_with_spin_orbit_per_eV_per_atom": 0.15, "dimensions_of_bonding": 2, "is_polar": false, "nearest_neighbours_Å": {"Sn–Se": 2.69, "Zr–Se": 2.69}, "neighbours": {"Zr": "6 Se (4 at 2.69 and 2 at 2.74 Å) [ZrSe₆ octahedron]", "Sn": "6 Se (4 at 2.69 and 2 at 2.78 Å) [SnSe₆ octahedron]", "Se1": "2 Sn at 2.69 Å and 1 Zr at 2.74 Å", "Se2": "2 Zr at 2.69 Å and 1 Sn at 2.78 Å"}, "shortest_distances_of_other_pairs_Å": {"Zr–Zr": 3.8, "Sn–Sn": 3.8, "Zr–Sn": 3.85}, "lowest_mixture_of_other_formulas": [{"formula": "SnSe2", "space_group": "P-3m1", "share_of_atoms": 0.5, "formation_energy_eV_per_atom": -0.443, "structure_is_from": "the Materials Project"}, {"formula": "ZrSe2", "space_group": "P-3m1", "share_of_atoms": 0.5, "formation_energy_eV_per_atom": -1.57, "structure_is_from": "the Materials Project"}], "energy_above_that_mixture_meV_per_atom": 62}, "structure": {"cell": {"a": 6.172, "b": 3.798, "c": 6.692, "beta": 91.88}, "sites": [["Zr", "1a", 0, 0, 0], ["Sn", "1f", 0, 0.5, 0.5], ["Se", "2m", 0.2532, 0, 0.6712], ["Se", "2n", 0.2561, 0.5, 0.1664]], "relaxed_in": "r²SCAN+rVV10", "before_relaxation": {"source": "a calculated one from the Alexandria database", "space_group": "P2/m", "cell": {"a": 6.799, "b": 3.782, "c": 6.807, "beta": 91.55}, "sites": [["Zr", "1a", 0, 0, 0], ["Sn", "1f", 0, 0.5, 0.5], ["Se", "2m", 0.2339, 0, 0.6757], ["Se", "2n", 0.2366, 0.5, 0.1658]]}}, "notes_on_the_results": {"notes": ["Through its 6 Se, Zr shares edges with 2 Zr and 4 Sn. Through its 6 Se, Sn shares edges with 4 Zr and 2 Sn.", "The strongest bonds, judged by their lengths, form layers, and the shortest contact between those is Se–Se at 3.71 Å.", "No lower state came from starting with parallel spins.", "It has no gap, as the valence and conduction bands overlap, by at least 0.32 eV.", "With spin–orbit coupling it has no gap, as the valence and conduction bands overlap by at least 0.40 eV. Without it there is none, as they overlap by at least 0.32 eV. The two overlaps come from different k-points, so a change in them needn't all be the coupling's."]}, "run_times": {"relaxation_and_ground_state": ["The learned potential PET-MAD, first guess at the structure, which DFT may not use (6 atoms): 15 s on 4 vCPUs (AMD EPYC).", "r²SCAN+rVV10 single point, 2 runs (6 atoms): 16 s (54 k-points, spin-polarised) and 16 s (216 k-points, light settings) on 4 vCPUs (Intel Xeon).", "r²SCAN+rVV10 single point, 2 runs (6 atoms, 216 k-points, spin-polarised, light settings): 4 s each on 16 vCPUs (AMD EPYC).", "r²SCAN+rVV10 relaxation, 2 runs (6 atoms): 7 s (224 k-points, 8 steps) and 8 s (560 k-points, 5 steps) on 16 vCPUs (AMD EPYC).", "r²SCAN+rVV10 single point with band energies, 2 runs (6 atoms, 294 k-points): 14 s (bands at 400 k-points) and 15 s (bands at 1,288 k-points) on 16 vCPUs (Intel Xeon).", "r²SCAN+rVV10 single point with band energies (6 atoms, 294 k-points, bands at 25 k-points): 27 s on 4 vCPUs (Intel Xeon).", "r²SCAN+rVV10 single point with density of states (6 atoms, 128 k-points, 1,024-point k-mesh for the density of states): 5 s on 16 vCPUs (AMD EPYC).", "r²SCAN+rVV10+SOC single point with density of states (6 atoms, 128 k-points, 1,024-point k-mesh for the density of states): 13 s on 16 vCPUs (AMD EPYC).", "r²SCAN+rVV10+SOC single point with band energies (6 atoms, 128 k-points, bands at 13 k-points): 5 s on 16 vCPUs (AMD EPYC).", "Together these used 25 vCPU-minutes."]}}